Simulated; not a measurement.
{"material": "amorphous SiO₂/largely crystalline HfO₂ with an oxide layer of 75% La and 25% Mg", "family": "dipole layers between amorphous silica and largely crystalline hafnia", "design": {"dopant": "La", "codopant": "Mg", "share": 25}, "added_cations_1e14_per_cm2": {"La": 5.44, "Mg": 1.81}, "method": "Learned potentials made this structure. NEP89 quenched the two films, and PET-MAD relaxed them, and then, with every mass set to 25 u, melted the middle of the stack at 5000 K, held it at 3200 K for 4.5 ps, cooled it to 1400 K in 9 ps and then to 100 K, and relaxed it. r²SCAN at 500 eV (PAW, Γ point, dipole correction) then relaxed it for up to 12 steps, towards 0.12 eV/Å. Atoms tagged 0 stayed where the potentials put them, and those tagged 2 moved as one body. The undoped stacks' and crystalline oxides' values were calculated beforehand in the DFT code, with the same PAW files. A threshold shift is the vacuum step of a blank, which is the same stack with a layer of HfO₂, less this stack's.", "check_against_measurements": "This method missed its check: for six elements, differences between mean shifts were 0.32 V off, where 0.25 was allowed and predicting no change gives 0.44. That supports a large change's direction, and not its size. The other quantities are unchecked.", "limits": "There is no silicon channel, gate metal or fixed charge, and the layer was put at the interface by hand. The potentials have no explicit long-range electrostatics. PET-MAD's energies favour large dipoles more than r²SCAN's do, so it probably exaggerates differences between layers. The slab's free faces can set its gap. The melt's height is fixed by an assumed volume for each oxide, which the added thickness mostly repeats.", "note": "This is one small glass. Its step scatters from glass to glass by 0.6 to 1.2 V, depending on the layer, so only the mean of many is a prediction. A state's shares are as the DFT code divides it among the atoms, and another division would give other shares.", "zero_of_the_shifts": "The blank only adds HfO₂ to HfO₂, which should shift nothing, yet its vacuum step lies 0.26 ± 0.05 V from that of the stack with no layer, for an unknown cause. So the zero of these shifts is unsure by about that much, and those from the blank were mostly more negative than the measured ones.", "threshold_shift_of_all_cells_V": {"mean": -0.544, "standard_error": 0.069, "cells": 126, "mean_from_the_stack_with_no_layer": -0.279}, "r2SCAN": {"vacuum_step_hafnia_less_silica_eV": 0.303, "slab_gap_eV": 3.954, "highest_filled_state_shares": {"Si": 0.0, "O": 0.96, "Hf": 0.04, "La": 0.0, "Mg": 0.0}, "lowest_empty_state_shares": {"Si": 0.22, "O": 0.68, "Hf": 0.02, "La": 0.08, "Mg": 0.0}, "threshold_shift_V": -2.216, "largest_force_left_eV_per_angstrom": 0.028, "dopants": {"La": {"effective_coordination_number": 5.8, "oxygen_bond_angstrom": 2.427, "share_of_its_oxygens_on_Si": 0.35, "share_of_its_oxygens_on_Hf": 0.73}, "Mg": {"effective_coordination_number": 4.76, "oxygen_bond_angstrom": 2.057, "share_of_its_oxygens_on_Si": 0.33, "share_of_its_oxygens_on_Hf": 0.78}}, "Si_O_Si_bridges": 42, "oxygens_on_one_Si": 12, "O_O_bonds": 0}, "structure_from_the_learned_potentials": {"cell_angstrom": [10.5, 10.5, 29.0], "elements": "Si Si O O O O Si Si O Si Si Si O O Si O O O O O Si Si Si O Si Si O O Si Si O Si O O O O O Si Si O O O O O O O O O O O Si O Si O O O Si O O O Si O O O O O O O O Si Si O O O O O O O O Hf Hf O Hf Hf O O Hf O O Hf Hf O O O Hf O O O O O O O Hf O O Hf Hf Hf Hf O O Hf Hf O O O Hf Hf O O O O O O Hf O O Hf Hf O O O O Hf O O Hf O O O Hf O Hf O O La O La O O Mg O La O O La O O O Mg La La O", "tags": "0101000101110111110101010110000011101111000110111011010110100001100110101222221122222221122112121212111111122221122122211121221212122111112211111111111111111111111", "positions_angstrom": [[0.085, 1.847, 6.239], [1.012, 8.102, 9.262], [5.733, 1.923, 8.902], [0.667, 2.171, 12.091], [9.48, 2.924, 5.608], [9.494, 8.159, 6.179], [8.336, 3.964, 6.235], [2.003, 8.925, 12.15], [6.788, 7.422, 5.95], [3.084, 3.035, 15.177], [6.787, 2.345, 10.056], [1.62, 1.332, 13.15], [6.843, 3.628, 5.66], [4.512, 5.799, 11.131], [4.703, 7.44, 11.136], [3.656, 4.525, 14.994], [6.039, 7.815, 11.933], [2.224, 0.01, 12.384], [8.656, 5.58, 6.131], [9.771, 8.951, 15.549], [0.212, 9.227, 6.53], [0.383, 3.655, 11.402], [4.4, 2.756, 8.507], [9.709, 4.384, 12.333], [8.275, 7.118, 6.611], [8.753, 7.018, 9.699], [1.283, 8.805, 10.689], [4.267, 8.167, 5.168], [3.259, 9.254, 5.918], [3.869, 7.798, 8.286], [1.657, 8.867, 5.807], [5.261, 3.991, 5.921], [4.152, 2.161, 16.095], [8.267, 5.678, 10.529], [7.929, 9.178, 13.238], [4.216, 2.88, 5.296], [3.42, 8.019, 11.958], [3.579, 9.015, 15.489], [8.34, 5.186, 12.109], [3.799, 3.465, 9.847], [1.594, 2.156, 5.69], [10.28, 0.24, 6.043], [2.362, 7.375, 8.714], [4.765, 7.981, 9.624], [1.299, 8.147, 13.369], [8.092, 7.309, 8.231], [8.236, 1.852, 9.546], [0.681, 0.837, 14.375], [4.295, 10.073, 14.485], [3.715, 9.208, 7.489], [6.272, 2.844, 12.83], [8.346, 8.228, 10.715], [5.203, 6.975, 5.847], [7.261, 4.184, 12.874], [8.313, 3.641, 7.816], [8.162, 6.624, 12.903], [7.641, 8.052, 12.169], [0.012, 2.103, 7.841], [10.357, 6.978, 9.477], [4.516, 6.73, 7.287], [3.172, 1.799, 5.967], [5.078, 5.465, 5.222], [3.427, 1.845, 7.578], [1.662, 4.586, 11.592], [10.191, 3.471, 9.915], [3.462, 0.288, 5.411], [4.916, 3.97, 7.534], [0.949, 5.896, 15.031], [6.717, 1.815, 11.616], [9.313, 2.744, 8.709], [4.818, 4.221, 10.876], [0.502, 9.185, 8.149], [5.615, 2.513, 19.902], [4.313, 4.298, 22.019], [1.837, 2.542, 23.777], [4.646, 6.047, 23.831], [9.895, 2.54, 23.832], [1.837, 6.045, 23.778], [1.656, 2.94, 15.906], [9.435, 6.005, 18.308], [3.203, 9.544, 22.304], [7.086, 9.546, 23.776], [5.791, 7.793, 23.406], [0.539, 4.289, 23.407], [4.313, 0.795, 22.02], [1.785, 7.795, 21.818], [0.538, 7.791, 23.405], [4.79, 9.145, 16.626], [7.284, 10.229, 15.774], [0.541, 0.79, 23.407], [8.454, 9.543, 22.304], [5.452, 0.834, 17.895], [8.21, 6.051, 20.153], [9.565, 0.792, 22.019], [4.18, 2.549, 18.42], [7.036, 7.791, 21.818], [5.731, 6.15, 19.35], [1.837, 9.542, 23.777], [3.141, 7.907, 18.27], [7.087, 6.046, 23.778], [0.192, 4.35, 18.011], [2.981, 9.636, 20.225], [6.697, 4.314, 19.672], [6.107, 6.127, 15.896], [2.942, 2.518, 20.146], [4.081, 9.668, 18.539], [1.609, 4.361, 19.667], [3.202, 6.046, 22.304], [5.788, 0.793, 23.406], [4.645, 9.543, 23.831], [7.083, 2.542, 23.776], [5.511, 0.56, 15.781], [0.919, 7.816, 15.608], [9.896, 6.041, 23.829], [1.786, 4.294, 21.821], [2.862, 6.012, 20.205], [8.452, 2.54, 22.305], [8.453, 6.041, 22.304], [4.643, 2.547, 23.832], [0.562, 9.487, 19.669], [0.399, 2.586, 19.882], [2.132, 9.57, 16.028], [9.563, 4.289, 22.02], [2.951, 4.16, 18.152], [3.203, 2.546, 22.304], [7.035, 0.793, 21.82], [8.165, 2.551, 20.156], [5.788, 4.295, 23.407], [9.461, 2.591, 18.367], [7.033, 4.295, 21.821], [0.447, 7.48, 17.609], [1.786, 0.796, 21.819], [9.564, 7.792, 22.017], [1.676, 7.7, 19.672], [5.719, 9.395, 19.604], [8.983, 5.783, 16.235], [6.873, 0.826, 19.676], [0.381, 6.118, 19.794], [4.314, 7.795, 22.017], [9.895, 9.541, 23.831], [1.494, 0.847, 19.712], [8.133, 4.305, 18.268], [6.928, 7.716, 19.755], [8.158, 9.566, 20.149], [5.604, 3.944, 17.82], [7.222, 4.101, 16.029], [8.129, 1.021, 18.166], [9.454, 9.58, 18.049], [9.194, 2.798, 16.196], [2.84, 2.251, 13.729], [1.497, 0.991, 16.329], [3.214, 7.465, 15.233], [4.225, 5.956, 17.263], [2.872, 0.826, 18.162], [6.321, 3.93, 10.263], [7.642, 7.669, 15.486], [6.403, 2.075, 14.255], [0.291, 1.024, 17.882], [4.841, 3.506, 12.347], [0.158, 4.287, 15.994], [8.898, 0.52, 14.403], [2.512, 5.802, 13.364], [8.018, 7.64, 18.033]]}, "structure_after_r2SCAN": {"cell_angstrom": [10.5, 10.5, 29.0], "elements": "Si Si O O O O Si Si O Si Si Si O O Si O O O O O Si Si Si O Si Si O O Si Si O Si O O O O O Si Si O O O O O O O O O O O Si O Si O O O Si O O O Si O O O O O O O O Si Si O O O O O O O O Hf Hf O Hf Hf O O Hf O O Hf Hf O O O Hf O O O O O O O Hf O O Hf Hf Hf Hf O O Hf Hf O O O Hf Hf O O O O O O Hf O O Hf Hf O O O O Hf O O Hf O O O Hf O Hf O O La O La O O Mg O La O O La O O O Mg La La O", "tags": "0101000101110111110101010110000011101111000110111011010110100001100110101222221122222221122112121212111111122221122122211121221212122111112211111111111111111111111", "positions_angstrom": [[0.085, 1.847, 6.239], [1.002, 8.086, 9.236], [5.733, 1.923, 8.902], [0.615, 2.237, 11.89], [9.48, 2.924, 5.608], [9.494, 8.159, 6.179], [8.336, 3.964, 6.235], [1.984, 9.025, 12.042], [6.788, 7.422, 5.95], [2.953, 3.151, 14.933], [6.788, 2.387, 10.031], [1.567, 1.416, 12.95], [6.843, 3.628, 5.66], [4.488, 5.864, 11.055], [4.698, 7.501, 11.098], [3.556, 4.628, 14.768], [6.038, 7.858, 11.884], [2.212, 0.112, 12.196], [8.656, 5.58, 6.131], [9.692, 9.133, 15.356], [0.212, 9.227, 6.53], [0.362, 3.748, 11.299], [4.4, 2.756, 8.507], [9.712, 4.453, 12.291], [8.275, 7.118, 6.611], [8.766, 7.022, 9.676], [1.241, 8.848, 10.615], [4.267, 8.167, 5.168], [3.259, 9.254, 5.918], [3.869, 7.798, 8.286], [1.657, 8.867, 5.807], [5.261, 3.991, 5.921], [3.964, 2.238, 15.854], [8.249, 5.698, 10.487], [7.897, 9.314, 13.087], [4.216, 2.88, 5.296], [3.399, 8.104, 11.868], [3.531, 9.123, 15.234], [8.342, 5.261, 12.073], [3.782, 3.495, 9.813], [1.594, 2.156, 5.69], [10.28, 0.24, 6.043], [2.362, 7.375, 8.714], [4.792, 8.028, 9.583], [1.224, 8.283, 13.234], [8.092, 7.309, 8.231], [8.24, 1.862, 9.548], [0.63, 0.924, 14.166], [4.271, 10.165, 14.231], [3.715, 9.208, 7.489], [6.237, 2.934, 12.754], [8.362, 8.269, 10.634], [5.203, 6.975, 5.847], [7.248, 4.259, 12.81], [8.313, 3.641, 7.816], [8.166, 6.716, 12.824], [7.641, 8.14, 12.079], [0.012, 2.103, 7.841], [10.365, 6.947, 9.44], [4.516, 6.73, 7.287], [3.172, 1.799, 5.967], [5.078, 5.465, 5.222], [3.427, 1.845, 7.578], [1.631, 4.685, 11.427], [10.14, 3.585, 9.837], [3.462, 0.288, 5.411], [4.916, 3.97, 7.534], [0.858, 6.074, 14.891], [6.712, 1.878, 11.589], [9.313, 2.744, 8.709], [4.8, 4.289, 10.812], [0.502, 9.185, 8.149], [5.382, 2.666, 19.637], [4.06, 4.452, 21.716], [1.583, 2.697, 23.474], [4.392, 6.202, 23.528], [9.642, 2.694, 23.529], [1.584, 6.199, 23.475], [1.496, 3.085, 15.602], [9.225, 6.145, 18.042], [2.95, 9.699, 22.001], [6.832, 9.7, 23.473], [5.537, 7.948, 23.103], [0.286, 4.444, 23.104], [4.06, 0.95, 21.717], [1.532, 7.949, 21.516], [0.285, 7.945, 23.103], [4.702, 9.248, 16.403], [7.183, 10.357, 15.599], [0.288, 0.945, 23.104], [8.2, 9.698, 22.001], [5.249, 0.964, 17.665], [7.974, 6.192, 19.856], [9.312, 0.946, 21.716], [3.967, 2.695, 18.148], [6.782, 7.945, 21.516], [5.521, 6.296, 19.034], [1.583, 9.697, 23.474], [2.9, 8.051, 17.953], [6.834, 6.2, 23.476], [-0.006, 4.49, 17.724], [2.749, 9.788, 19.924], [6.489, 4.448, 19.381], [5.943, 6.294, 15.624], [2.704, 2.666, 19.846], [3.844, 9.798, 18.259], [1.392, 4.503, 19.372], [2.949, 6.201, 22.002], [5.535, 0.948, 23.104], [4.392, 9.698, 23.528], [6.83, 2.697, 23.473], [5.409, 0.678, 15.591], [0.824, 8.004, 15.44], [9.643, 6.196, 23.526], [1.532, 4.448, 21.518], [2.629, 6.162, 19.884], [8.199, 2.695, 22.002], [8.2, 6.196, 22.001], [4.39, 2.701, 23.529], [0.34, 9.65, 19.402], [0.161, 2.726, 19.597], [2.094, 9.708, 15.774], [9.31, 4.444, 21.717], [2.746, 4.295, 17.858], [2.95, 2.7, 22.001], [6.782, 0.947, 21.517], [7.929, 2.719, 19.857], [5.535, 4.449, 23.105], [9.256, 2.734, 18.08], [6.78, 4.45, 21.518], [0.25, 7.65, 17.409], [1.532, 0.95, 21.516], [9.311, 7.947, 21.714], [1.432, 7.837, 19.366], [5.473, 9.513, 19.322], [8.821, 5.928, 15.96], [6.64, 0.972, 19.391], [0.144, 6.243, 19.534], [4.061, 7.95, 21.715], [9.642, 9.696, 23.528], [1.268, 0.996, 19.422], [7.942, 4.445, 17.977], [6.696, 7.864, 19.464], [7.908, 9.721, 19.846], [5.413, 4.065, 17.532], [7.047, 4.287, 15.76], [7.906, 1.194, 17.887], [9.229, 9.74, 17.793], [9.027, 2.908, 15.865], [2.767, 2.372, 13.479], [1.409, 1.127, 16.111], [3.159, 7.58, 14.992], [4.048, 6.089, 17.012], [2.66, 0.974, 17.87], [6.306, 3.973, 10.2], [7.485, 7.845, 15.284], [6.316, 2.194, 14.181], [0.088, 1.173, 17.574], [4.824, 3.589, 12.279], [-0.003, 4.43, 15.72], [8.828, 0.747, 14.296], [2.392, 5.94, 13.224], [7.821, 7.781, 17.754]]}, "run_times": ["melt and quench of 2 cells with the learned potential PET-MAD, 64 runs (163 atoms): 2,056 to 5,463 s each on 4 vCPUs (AMD EPYC, Intel Xeon).", "r²SCAN relaxation, 126 runs (163 atoms): 130 to 1,142 s each on 16 vCPUs (AMD EPYC, Intel Xeon).", "HSE06 single point, 4 runs (163 atoms): 418 to 1,018 s each on 16 vCPUs (AMD EPYC, Intel Xeon)."]}